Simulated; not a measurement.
{"formula": "Ba2PdUS6", "space_group": "C2/m", "property": "refractive index and optical absorption", "method": {"name": "r²SCAN+rVV10 by independent particles, moved to HSE06's gap, without excitons, local fields, phonons or spin–orbit coupling", "program": "dft", "known_error": "In our tests on 54 crystals with direct gaps over 1.2 eV, it missed the refractive index measured below the gap by 3% on average, while Abbe numbers were about a quarter too high, and absorption near the edge was often only half the measured."}, "notes": ["The onsets share the error of HSE06's gap. In our three tests on gaps that end in an empty f level, HSE06 without spin–orbit coupling lay 0 to 1.1 eV above the measured optical gap.", "Coordinates of k are in the reciprocal axes of the conventional cell.", "The remaining notes are on the crystal's structure and ground state.", "With spin–orbit coupling a gap in r²SCAN+rVV10 is usually too narrow, so it needn't be nearer the real one than the gap without."], "caution": "The crystal's structure or ground state is in some doubt; see the notes after the results.", "values": {"refractive_index_at_long_wavelengths": 3.04, "electronic_permittivity": 9.27, "refractive_index_at_589_nm": 3.54, "refractive_index_at_589_nm_by_polarisation": {"at 6° from c": 3.07, "along b": 3.8, "nearly perpendicular to the bc plane": 3.89}, "birefringence_at_long_wavelengths": 0.21, "birefringence_at_589_nm": 0.814, "abbe_number": null, "onset_of_direct_absorption_at_1_per_μm_eV": 1.54, "onset_above_band_gap_eV": 0.34, "onset_of_direct_absorption_at_10_per_μm_eV": 1.85, "direct_absorption_at_589_nm_per_μm": 20, "efficiency_of_an_ideal_solar_cell_0.5_μm_thick_by_direct_absorption_percent": 23.1}, "structure": {"cell": {"a": 12.768, "b": 6.751, "c": 6.924, "beta": 124.03}, "sites": [["Ba", "4i", 0.2564, 0, 0.7397], ["Pd", "2a", 0, 0, 0], ["U", "2d", 0, 0.5, 0.5], ["S", "4i", 0.2688, 0, 0.2015], ["S", "8j", 0.0364, 0.2388, 0.2768]], "relaxed_in": "r²SCAN+rVV10", "starting_structure": "a calculated one from the Alexandria database"}, "ground_state": {"method": "r²SCAN+rVV10", "program": "dft", "energy_above_hull_meV_per_atom": 63, "magnetic_order": "none"}, "notes_on_the_results": {"notes": ["Every transition is moved up by 0.88 eV, which makes the least direct gap 1.42 eV, as in HSE06. The band gap in HSE06 is 1.20 eV, and without phonons nothing is absorbed between the two.", "The transition across r²SCAN+rVV10's least direct gap, at the zone-boundary point k = (0, 0, 0.5), is forbidden or nearly so: its Kane energy 2|p|²/m is under 0.01 eV. No transition at that point up to 3.0 eV higher has a mean Kane energy of 1 eV.", "Some polarisation reaches 1 per μm at 1.51 eV, and at 1.67 eV all of them do, a spread of 0.15 eV. The first polarisation lies along a and the last at 13° from c, 43° apart.", "Up to 8 eV, the mean ε₂, smoothed by 0.1 eV, has peaks of 10 at 2.4 eV, 8.9 at 3.2 eV, 8.3 at 4.6 eV and 7.8 at 6.4 eV.", "Light of 589 nm lies above the direct gap, so the index there is the real part of a complex one, which we haven't tested and which can change fast with the wavelength. The mean index doesn't rise from 656 nm to 486, where it is 3.95 and 3.11, so it has no Abbe number.", "Sunlight (AM1.5G) offers 39.8 mA/cm² above the band gap of 1.20 eV, of which a film 500 nm thick on a mirror, with no reflection at its front, absorbs 27.9 by direct transitions. With only the radiative loss of a perfect absorber with that gap, a film's efficiency would be 23.1%. That is as uncertain as the absorption near the edge.", "The shift exceeds the gap that it corrects, so the strength of the absorption near the edge is uncertain. With an empty 5f shell, the real absorption can begin far under HSE06's gap. UO₃'s begins about 1 eV under it (Wei et al., Chem. Sci. 16, 6744, 2025), and uranyl salts absorb from 2.5 eV (Skrodzki et al., Sci. Rep. 8, 11629, 2018), though our HSE06 gives UO₂F₂ a gap of 5.0 eV. If p, d or f levels of uranium form a band edge, spin–orbit coupling mixes them, which can brighten a weak or forbidden transition, though not one that parity forbids, and can shrink the spread between polarisations. r²SCAN+rVV10 misplaces the f levels of uranium, so the transitions from or to them are unreliable.", "Spin–orbit coupling, which is left out, narrows the band gap by 0.07 eV, but hardly changes the least direct one.", "The remaining notes are on the crystal's structure and ground state.", "At its size, the gap in r²SCAN+rVV10 is typically 20 to 40% too narrow, by our tests, and can be under half the real one."]}, "run_times": {"this_property": ["HSE06 single point with band energies (10 atoms, 4×4×4 k-mesh, bands at 1 k-point): 96 s on 16 vCPUs (Intel Xeon).", "r²SCAN+rVV10 single point with independent-particle optics (10 atoms, 135 k-points, 117 bands, k·p interpolation between the k-points): 95 s on 4 vCPUs (Intel Xeon).", "r²SCAN+rVV10 single point with independent-particle optics (10 atoms, 135 k-points, 1 k-point for the optics, 43 empty bands): 60 s on 4 vCPUs (Intel Xeon).", "Together these used 36 vCPU-minutes."]}}